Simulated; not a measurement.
{"formula": "Pd3Au4Bi", "space_group": "I4/mmm", "property": "electric field gradients and quadrupole couplings", "method": {"name": "r²SCAN", "program": "our DFT code", "known_error": "These runs use's own PAW data, which differ from the ground state's."}, "notes": ["Spin–orbit coupling is left out, which can move the gradients at and beside Au and Bi. In our tests it moved some heavy elements' by next to nothing, and Bi's in Bi₂Se₃ by over half."], "caution": "Some of these results are doubtful; see the notes after them.", "structure": {"cell": {"a": 4.108, "c": 16.802}, "sites": [["Pd", "2a", 0, 0, 0], ["Pd", "4e", 0, 0, 0.2497], ["Au", "8g", 0, 0.5, 0.1353], ["Bi", "2b", 0, 0, 0.5]], "relaxed_in": "r²SCAN", "starting_structure": "a calculated one from the Alexandria database"}, "values": {"sites": {"Pd1": {"Vzz_1e21_V_per_m2": -4.92, "asymmetry": 0.0, "isotope": "105Pd", "quadrupole_coupling_size_MHz": 78.6, "highest_NQR_line_MHz": 23.6}, "Pd2": {"Vzz_1e21_V_per_m2": 0.76, "asymmetry": 0.0, "isotope": "105Pd", "quadrupole_coupling_size_MHz": 12.1, "highest_NQR_line_MHz": 3.62}, "Au": {"Vzz_1e21_V_per_m2": -5.11, "asymmetry": 0.67, "isotope": "197Au", "quadrupole_coupling_size_MHz": 67.6, "highest_NQR_line_MHz": 36.2}, "Bi": {"Vzz_1e21_V_per_m2": 32.3, "asymmetry": 0.0, "Vzz_axis": "along c", "isotope": "209Bi", "quadrupole_coupling_size_MHz": 329, "highest_NQR_line_MHz": 54.9}}}, "ground_state": {"method": "r²SCAN", "program": "our DFT code", "energy_above_hull_meV_per_atom": 77, "magnetic_order": "none"}, "notes_on_the_results": {"notes": ["The gradients are for atoms at rest. Vzz is the tensor's principal value of largest size. A coupling is the size of eQVzz/h, for the isotope's tabulated quadrupole moment Q (Stone, IAEA, INDC(NDS)-0833, 2021, and for Bi arXiv:2503.19488). A site's number counts its element's sites in the structure's order.", "By Löwdin's projections in our DFT code, Bi's p orbital along the axis of Vzz holds 1.02 electrons, and the two across it 1.08 each on average. These counts move charge from anions to cations, so they compare only between sites with like neighbours, and to about 0.03 electron. In our tests an imbalance of under 0.2 electron followed the gradient poorly.", "The gradient at Pd1 and Pd2 is what is left of large parts that cancel. In our repeats of gradients over 0.3 × 10²¹ V/m² that passed our other checks, our DFT code's and VASP's sizes differed by over a quarter at 3 of 36 sites of Pd.", "The gradient at Au is less sure than the known error says. Those of linear gold(I) were 11 to 38% too small, and those of square-planar gold(III) up to 1.9 mm/s off, most of all where the measured one is near zero.", "At Pd1, Pd2 and Au, a coarser mesh of k-points may change the gradient by up to a quarter, or by 0.04 × 10²¹ V/m² where it is small."]}, "run_times": {"this_property": ["Our DFT code, r²SCAN single point with electric field gradients (8 atoms, 3,087 k-points): 53 s on 4 vCPUs (Intel Xeon).", "Our DFT code, r²SCAN single point with electric field gradients on a coarser k-mesh as a check (8 atoms, 1,600 k-points): 2.2 min on 4 vCPUs (Intel Xeon).", "Our DFT code, r²SCAN single point (8 atoms, 576 k-points): 23 s on 4 vCPUs (AMD EPYC).", "Together these used 14 vCPU-minutes."]}}